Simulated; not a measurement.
{"property": "binding of a point defect to a dislocation", "host": "GaAs", "host_structure": "zinc-blende", "dislocation": "perfect screw dislocation", "burgers_vector": "1/2⟨110⟩, 4.01 Å long", "line": "⟨110⟩", "form": "glide set, reconstructed with a double period, which in r²SCAN lies 0.04 eV/Å above the lowest form found", "defect": "Ti in place of Ga", "series": ["Substitutes for Ga, and its vacancy, at the perfect screw dislocation (glide set) in GaAs, by defect", "Ti in place of Ga at the dislocations of GaAs, by dislocation"], "definition": "The defect's energy in the perfect crystal less that at its best place found at the core, each over the same cell without it, so that a positive value means attraction. The defect is defined by the atoms added and removed, and may take any shape. The main value has the Fermi level at the middle of each method's own gap, and on each side the charge that HSE06 makes stable there, among those found. The cores' own bands keep their filling.", "cell": "A periodic cell of 576 atoms, 16.0 Å long along the line, has two straight dislocations of opposite sign. Each lies 20 Å from the nearest other, and the cell was strained to cancel its mean stress, except along the line. They were begun undissociated, and the cell is too small for widely split partials. One dislocation takes the defect.", "method": "Plane-wave PAW DFT in our DFT code, at 0 K, with no vibrations or spin–orbit coupling. Every run has a cutoff of 330 eV (the middle of its fade, and below the program's default for many elements), with our DFT code's larger frozen core for As, and Gaussian smearing of 0.01 eV. r²SCAN relaxed the structures, at its own lattice. The values in HSE06 and a dielectric-dependent r²SCAN hybrid (8.6% exact exchange, which is 1/ε∞ in r²SCAN) are single points on those. Each supercell's energy follows our DFT code's search for lower electronic states, magnetic ones included. The reference is a perfect supercell of 576 atoms with the same length along the line. Forces are under 0.02 eV/Å, at the k-point (¼, ¼, ¼). Charged cells have Kumagai and Oba's correction, with r²SCAN's static permittivity (a mean of 13.7), and the two cells are aligned by the potential at the atoms farthest from the cores. A charge counts only where our own test finds its carriers bound to the defect, and not spread through the cell or along a core. A carrier that only a hybrid's own relaxation would trap is missed.", "search": "At the core the learned potential PET-MAD made 63 relaxations, from unlike sites and from random leaps. At each charge of the main search another learned potential relaxed 43 starts. DFT relaxed 16 structures: the lowest of those and some sites picked for their strain or bonding, and at other charges its own lowest and some with a bond opened. The perfect crystal was searched likewise, with 3 in DFT.", "known_errors": "This kind of calculation missed its small check against measurements. In Si, r²SCAN binds neutral O 44% and neutral B 90% more strongly than measured, and neutral Au 53% more weakly, though measurements average over sites. A weaker check of sites, mostly against images of nitride alloys, passed with 9 of 10: in eight cases in GaN, AlN and diamond (four from one experiment) r²SCAN puts the solute on the observed side of the core, as its size alone would, and in GaN it picks the dislocation that gathers more Al, but not the one that gathers more Mg. Binding energies in other hosts, and the charge levels, are unchecked. In 15 repeats, a cell with 1.8 times the atoms changed r²SCAN's binding by 0.025 eV (3%) on average, and by up to 0.08 eV (20%) for a charged dopant in GaAs. In 5, a longer line changed it by 0.016 eV (1%) on average. In 29 random cases, two searches from different seeds, one twice as wide and neither with exchanges of atoms, gave main values within 0.05 eV in 25. For a vacancy and an interstitial in SiC they differed by 0.6 and 0.7 eV (19 and 66%). In 6 cases the energy at some charge differed by over 0.1 eV, so the other charges and the levels are less sure. On 67 bindings in 14 semiconductors, r²SCAN in VASP differed by 0.024 eV (2%) on average, and at most by 0.18 eV (43%), for Cu in InP. That leaves out five in which VASP ended in another spin state, and those in which it gave no value. In 58 tests of r²SCAN, PBEsol and RPBE on small cells, these settings gave forces within 0.5% of those at 600 eV with the default cores.", "charge": {"at_the_core": 0, "in_the_perfect_crystal": 0}, "binding_energy_eV": {"r²SCAN": 0.65, "HSE06": 0.65, "dielectric-dependent r²SCAN hybrid": 0.65}, "agreement": "All find attraction. They span 0.00 eV, or 0% of their mean size.", "by_charge": {"+1": {"r²SCAN at the core": "4 As at 2.43–2.61 Å, 0.0 μB", "r²SCAN in the perfect crystal": "4 As at 2.47–2.48 Å, 0.0 μB", "binding_eV": {"r²SCAN": 0.46, "HSE06": 0.48}}, "0": {"r²SCAN at the core": "4 As at 2.55–2.56 Å, 1.0 μB", "r²SCAN in the perfect crystal": "4 As at 2.51 Å, 1.0 μB", "binding_eV": {"r²SCAN": 0.65, "HSE06": 0.65}}, "−1": {"r²SCAN at the core": "4 As at 2.52–2.58 Å, 2.0 μB", "r²SCAN in the perfect crystal": "4 As at 2.52 Å, 2.0 μB", "binding_eV": {"r²SCAN": 0.83, "HSE06": 0.76}}}, "charge_levels": {"about": "Transitions between the charges that count, in eV above the perfect crystal's valence edge, so with no shallow, hydrogen-like ones. HSE06 has only the charges that r²SCAN makes stable in or near its gap, at the core or in the crystal. The core's are given only within the window in which the clean core stays neutral, as judged by the clean array's bands and by opening a bond to trap two carriers. Here it's narrowed by a deeper trap, which separate runs found by relaxing a guest's charged form without the guest.", "r²SCAN": {"crystal's_gap": 0.96, "in_the_perfect_crystal": {"+1/0": 0.37}, "window": [0.14, 0.79], "at_the_core": {"+1/0": 0.18}, "binding_eV_with_the_Fermi_level_at_the_window's_ends": [0.46, 0.65]}, "HSE06": {"crystal's_gap": 1.36, "in_the_perfect_crystal": {"+1/0": 0.29, "0/−1": 1.17}, "window": [0.17, 1.1], "at_the_core": {"0/−1": 1.06}, "binding_eV_with_the_Fermi_level_at_the_window's_ends": [0.53, 0.69]}}, "by_place": {"about": "r²SCAN's binding at each unlike place that it relaxed, with the charge 0 there and in the perfect crystal.", "columns": ["x from the core's middle (Å)", "y", "the clean site's volume (% over the crystal's)", "nearest atoms", "binding (eV)"], "rows": [[2.6, 0.6, 5.6, "4 As at 2.55–2.56 Å", 0.65], [0.3, -2.7, 5.7, "4 As at 2.54–2.56 Å", 0.62], [1.3, 3.7, 2.4, "4 As at 2.46–2.63 Å", 0.45], [-3.0, -2.6, 2.5, "4 As at 2.48–2.63 Å", 0.43], [-4.2, 0.6, 0.7, "4 As at 2.48–2.53 Å", 0.43], [-4.3, 0.6, -3.1, "4 As at 2.47–2.54 Å", 0.27], [9.8, -9.3, 0.2, "4 As at 2.51 Å", 0.03, "between the dislocations"], [-1.2, 0.7, 5.5, "3 As + 1 Ga at 2.47–2.70 Å", 0.02]]}, "structures_in_r²SCAN": {"about": "Of the main states. Atoms are given in Å from the guest, with z along the line, and at the core y normal to {111}. The crystal's nearest neighbours are 2.45 Å apart. A Löwdin charge depends on its basis, and suits only a comparison of the two places.", "clean_core": {"period_ang": 8.02, "in_8.02_ang_of_line": {"rings_of_3_4_5_or_7_atoms": {"5": 4, "7": 8}, "atoms_without_their_four_usual_neighbours": {"As bonded to 1 As and 3 Ga": 2, "Ga bonded to 3 As and 1 Ga": 2}}, "shortest_and_longest_bonds_ang": {"Ga–As": [2.39, 2.62], "As–As": [2.59, 2.59], "Ga–Ga": [2.61, 2.61]}, "least_and_greatest_bond_angle_deg": [91, 127]}, "at_the_core": {"ang_from_the_core's_middle": 2.7, "clean_site's_Voronoi_volume_percent_over_the_crystal's": 5.6, "clean_site's_neighbours": {"As": 4}, "electron's_potential_energy_at_the_clean_site_over_the_far_atoms'_eV": -0.14, "nearest_atoms": "4 As at 2.55–2.56 Å", "ang_off_its_site": 0.21, "host_atoms_that_moved_over_0.3_bonds": 0, "Lowdin_charge_e": 0.93, "moment_added_to_the_cell_muB": 1.0, "guest's_Hirshfeld_moment_muB": 0.91, "atoms": ["Ti 0.00 0.00 0.00", "As -2.04 -1.11 -1.05", "As -0.01 2.35 0.99", "As 1.40 -1.08 -1.85", "As 1.19 -0.88 2.09", "Ga -1.25 3.13 -0.95", "Ga -3.63 0.04 0.49", "Ga 0.21 -0.17 -3.75", "As 0.00 2.25 -3.11", "Ga 2.30 3.17 0.69", "Ga 1.33 -3.35 1.75", "Ga 3.64 -0.14 -1.77", "Ga -2.15 -3.52 -0.69", "Ga 3.54 -0.10 2.23", "Ga 0.24 -0.10 4.27", "As -2.04 -1.09 -3.60", "As -3.56 2.37 -0.46", "Ga 1.39 -3.49 -2.26", "As 3.49 2.31 -1.38"]}, "in_the_perfect_crystal": {"nearest_atoms": "4 As at 2.51 Å", "ang_off_its_site": 0.0, "host_atoms_that_moved_over_0.3_bonds": 0, "Lowdin_charge_e": 0.92, "moment_added_to_the_cell_muB": 1.0, "guest's_Hirshfeld_moment_muB": 0.88, "relaxation_volume_from_the_cell's_pressure_ang3": 5.9, "atoms": ["Ti 0.00 0.00 0.00", "As 1.20 -0.85 -2.04", "As -0.02 2.51 0.00", "As 1.20 -0.85 2.04", "As -2.37 -0.82 0.00", "Ga 0.00 0.00 4.02", "Ga 0.00 0.00 -4.02", "Ga 2.32 3.28 0.00", "Ga -2.32 -3.28 0.00", "Ga -1.17 3.30 -2.01", "Ga -1.17 3.30 2.01", "Ga -3.50 0.00 -2.01", "Ga -3.50 0.00 2.01", "Ga 3.50 -0.01 2.02", "Ga 1.17 -3.30 -2.02", "Ga 3.50 -0.01 -2.02", "Ga 1.17 -3.30 2.02"]}}, "run_times": ["r²SCAN relaxation of the host alone in the dipole's cell, with a search for lower electronic states, in our DFT code (576 atoms): 50 s on one H100.", "a search of a defect's sites and shapes, with the learned potential PET-MAD, 2 runs (576 atoms): 213 to 278 s each on 16 vCPUs (AMD EPYC).", "r²SCAN relaxation of the defect in the dipole's cell, with a search for lower electronic states, in our DFT code, 16 runs (576 atoms): 98 to 235 s each on one H100.", "relaxations with a learned potential, and not DFT, 6 runs (576 atoms): 4 to 10 s each on one shared H100.", "HSE06 single point of the defect in the dipole's cell, with a search for lower electronic states, in our DFT code, 4 runs (576 atoms): 272 to 416 s each on one H100.", "HSE06 single point of the host alone in the dipole's cell, with a search for lower electronic states, in our DFT code (576 atoms): 85 s on one H200.", "r²SCAN relaxation of carriers that the clean core traps, in the dipole's cell, with a search for lower electronic states, in our DFT code, 3 runs (576 atoms): 52 to 392 s each on one H200.", "HSE06 single point of carriers that the clean core traps, in the dipole's cell, with a search for lower electronic states, in our DFT code, 2 runs (576 atoms): 87 to 94 s each on one H200.", "r²SCAN relaxation of carriers that the clean core traps, in the dipole's cell, with a search for lower electronic states, in our DFT code (576 atoms): 57 s on one H100.", "dielectric-dependent r²SCAN hybrid single point of the defect in the dipole's cell, with a search for lower electronic states, in our DFT code (576 atoms): 266 s on one H100.", "dielectric-dependent r²SCAN hybrid single point of the host alone in the dipole's cell, with a search for lower electronic states, in our DFT code (576 atoms): 117 s on one H200.", "r²SCAN relaxation of the host alone in the perfect supercell, with a search for lower electronic states, in our DFT code (576 atoms): 41 s on one H100.", "r²SCAN relaxation of the defect in the perfect supercell, with a search for lower electronic states, in our DFT code, 3 runs (576 atoms): 82 to 144 s each on one H100.", "HSE06 single point of the defect in the perfect supercell, with a search for lower electronic states, in our DFT code, 3 runs (576 atoms): 124 to 428 s each on one H100.", "HSE06 single point of the host alone in the perfect supercell, with a search for lower electronic states, in our DFT code (576 atoms): 87 s on one H200.", "dielectric-dependent r²SCAN hybrid single point of the defect in the perfect supercell, with a search for lower electronic states, in our DFT code (576 atoms): 572 s on one H100.", "dielectric-dependent r²SCAN hybrid single point of the host alone in the perfect supercell, with a search for lower electronic states, in our DFT code (576 atoms): 114 s on one H200."]}